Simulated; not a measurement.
{"formula": "Sr2Pd3ZnGa4", "space_group": "P-4m2", "property": "orbital make-up of the electronic states", "method": {"name": "r²SCAN, with Löwdin's projections of the states", "program": "our DFT code", "known_error": "In our tests on 61 crystals, our DFT code and VASP agreed within 0.05 eV on a centre and 1 point on a share nine times in ten, but another choice of orbitals often changes a share by 10 to 60% of itself, and typically moves a centre by 0.1 eV, or by 0.3 for an early metal's d and 0.7 for a metal's p."}, "notes": ["Our DFT code projects the states on free atoms' orbitals, made orthogonal by Löwdin's method, and our own script averages over energy, so counts and shares are approximate.", "A shell's centre is the mean energy of the middle 80% of its filled states, over all its element's atoms, and its marks are the means around their 10% and 90% points. Its count includes its share of the bonds, so a formally empty shell has one too.", "In our tests against measurement (in arXiv:1505.05245 and arXiv:2007.11150), r²SCAN put the d states of Zn and Cd 1.6 to 3.2 eV too high.", "Energies are from the Fermi level, and states are counted down to −12 eV, or −17 for Zn 3d, Ga 4s and Ga 4p. A shell may have gaps between its marks, so its centre is a mean and needn't be a level. Weight in a distant band can pull a mark far out, and the centre too.", "Densities of states are of both spins, and are converged to about 5%, except beside narrow peaks and in dips. Those at the Fermi level are averaged over about 0.1 eV, so beside a steep edge they take in its tail.", "The rest of the states lies in shells that aren't named, such as most elements' outer s, or in no orbital, as between the atoms. Most metals' empty p shells aren't projected on, so their neighbours' counts and shares take in part of that weight.", "The empty d shell of Sr is projected on for the shares, and not for the counts.", "The d shell of Sr is wide enough to take in part of the neighbours' states, so its weight at the Fermi level can be too high."], "structure": {"cell": {"a": 4.41, "c": 10.302}, "sites": [["Sr", "2g", 0, 0.5, 0.2478], ["Pd", "1a", 0, 0, 0], ["Pd", "2g", 0, 0.5, 0.6268], ["Zn", "1b", 0.5, 0.5, 0], ["Ga", "1c", 0.5, 0.5, 0.5], ["Ga", "1d", 0, 0, 0.5], ["Ga", "2g", 0, 0.5, 0.8746]], "relaxed_in": "r²SCAN", "starting_structure": "a calculated one from the Alexandria database"}, "values": {"filled_shells": {"Pd 4d": {"electrons_per_atom": 9.4, "centre_eV": -3.37, "lower_mark_eV": -4.6, "upper_mark_eV": -2.1}, "Zn 3d": {"electrons_per_atom": 9.9, "centre_eV": -7.53, "lower_mark_eV": -7.9, "upper_mark_eV": -7.1}, "Ga 4s": {"electrons_per_atom": 1.4, "centre_eV": -6.35, "lower_mark_eV": -8.4, "upper_mark_eV": -1.4}, "Ga 4p": {"electrons_per_atom": 2.4, "centre_eV": -2.57, "lower_mark_eV": -5.9, "upper_mark_eV": -0.4}}, "states_at_the_fermi_level_per_eV_per_atom": 0.45, "mean_states_per_eV_per_atom_in_ranges_from_the_fermi_level": {"−1.5 to 0 eV": 0.43, "−0.3 to 0 eV": 0.44, "0 to 0.3 eV": 0.52, "0 to 1.5 eV": 0.41}, "shares_at_the_fermi_level_percent": {"Ga 4p": 52, "Sr 4d": 21, "Pd 4d": 14, "Ga 4s": 5, "the rest": 8}, "states_at_the_fermi_level_per_eV_per_atom_of_its_element": {"Sr 4d": 0.47, "Pd 4d": 0.22, "Zn 3d": 0.014, "Ga 4s": 0.057, "Ga 4p": 0.59}}, "ground_state": {"method": "r²SCAN", "program": "our DFT code", "energy_above_hull_meV_per_atom": 30, "magnetic_order": "none"}, "notes_on_the_results": {"notes": ["Within 1.5 eV of the Fermi level the density of states, per eV and atom and averaged over about 0.1 eV, is highest (0.54) at +0.20 eV. Within 1.5 eV of the Fermi level it is lowest (0.32) at the upper end of that range."]}, "run_times": {"this_property": ["Our DFT code, r²SCAN single point with density of states, 2 runs (10 atoms, 256 k-points, 1,575-point k-mesh for the density of states): 37 to 45 s each on 16 vCPUs (AMD EPYC).", "Of these, the runs added for the analysis of the shells (methods run: r²SCAN) used 12 vCPU-minutes.", "Of these, the runs added for the analysis of the Fermi level (methods run: r²SCAN) used 9.9 vCPU-minutes.", "A calculation may also rest on runs that weren't added for it."]}}